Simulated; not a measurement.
{"formula": "Na3Zn2O4", "space_group": "Pnnm", "property": "magnetic ground state among collinear orders", "method": {"name": "r²SCAN", "program": "dft", "known_error": "On oxides and halides that come out as metals without a U in our tests, it told rightly whether a magnet has a net moment or is an antiferromagnet in 25 of 44, and gave moments to 32 of 38 that have no magnetic order. Its competing phases and elements may have used any of our builds. Put on one zero, their energies agreed within 0.13 meV per atom in nine of ten, but about one magnetic run in fifty ended in another state."}, "notes": ["The moments are spins alone, and a site's is that within a sphere whose radius is about 0.4 of its atom's shortest bond.", "A label such as O1 counts that element's sites, in the structure's order."], "caution": "Some of these results are doubtful; see the notes after them.", "structure": {"cell": {"a": 5.492, "b": 12.97, "c": 3.11}, "sites": [["Na", "2a", 0, 0, 0], ["Na", "4g", 0.1961, 0.1946, 0], ["Zn", "4g", 0.1222, 0.4091, 0], ["O", "4g", 0.2224, 0.5587, 0], ["O", "4g", 0.2565, 0.8364, 0]], "relaxed_in": "r²SCAN", "starting_structure": "a calculated one from the Alexandria database"}, "values": {"magnetic_order": "ferromagnetic", "kind_of_order_is_decided_in_this_method": false, "net_moment_μB_per_formula_unit": 0.73, "magnetisation_T": 0.076, "site_moments_μB": {"Zn": 0.04, "O1": 0.25, "O2": 0.06}, "spin_polarisation_at_fermi_level_percent": -53, "list_of_orders": [{"order": "parallel spins", "energy_meV_per_magnetic_atom": 0}, {"order": "spins opposed in half of the O1–O1 pairs at 2.89 Å, half at 3.41 Å and half at 5.88 Å", "energy_meV_per_magnetic_atom": 1.2}, {"order": "spins opposed in none of the O1–O1 pairs at 2.89 Å, none at 3.41 Å and all at 5.88 Å", "energy_meV_per_magnetic_atom": 1.2}, {"order": "spins opposed in all of the O1–O1 pairs at 2.89 Å, all at 3.41 Å and none at 5.88 Å", "energy_meV_per_magnetic_atom": 2.5}]}, "ground_state": {"method": "r²SCAN", "program": "dft", "energy_above_hull_meV_per_atom": 62}, "notes_on_the_results": {"notes": ["By their coarse meshes of k-points, the list's energies can be several meV off.", "The polarisation is averaged over about 0.1 eV, and is negative since it favours the minority spin.", "The magnetic order is undecided, since the lowest states are too close to rank with confidence. One of them has opposed spins and no net moment, and the values are for another. DFT often gives a metal weak moments that the real one lacks, so this one's may not be real.", "This is the lowest state found from 13 collinear starts. The list's distances and energies, per magnetic atom, are from rougher runs with fewer k-points, on the structure relaxed from parallel spins. With the full k-points, and relaxed only where that promised a gain, the best other state (spins opposed in none of the pairs at 2.89 Å, none at 3.41 Å and all at 5.88 Å) lies 1.0 meV per magnetic atom higher. The list leaves out further states, from +2.6 up. The atoms that count as magnetic here are half of the O.", "It isn't a half-metal: the majority spin has a gap of 2.86 eV, but the Fermi level lies 0.15 eV below it. The crystal's carriers and moments are those of holes in its anions' p bands. A functional without exact exchange spreads such holes too far, and so can a hybrid on the same symmetric structure. A real crystal would probably trap them, on single anions or in bonds between two, and not be a magnetic metal."]}}